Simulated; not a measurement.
{"formula": "ZrCoRhIn", "space_group": "F-43m", "property": "optical response and colour of a metal", "method": {"name": "r²SCAN", "program": "dft", "known_error": "In our tests on 21 metals, its reflectance near 633 nm missed the measured one by 4 percentage points in the median, but by 19 to 28 in copper, TiN and AuAl₂, and in an earlier test by 38 in VN."}, "notes": ["The spectrum is that of independent particles, without local fields or spin–orbit coupling. The free electrons' damping isn't calculated, but taken as 0.1 eV. The transitions between bands are smeared by 0.1 eV, and their lifetimes, which would smooth peaks and dips, are left out.", "A reflectance is a flat surface's at normal incidence, and the colour is that of its mirror reflection in daylight. They and ε are means over polarisations. The film is free-standing and has that mean ε, and the sunlight is AM1.5G. The sphere is far smaller than the wavelength, and a value for a range is a mean over photon energy. The dip is the lowest clear local minimum from 390 to 750 nm, and its place is only rough.", "These are the figures of the magnetic order that is given, and can change much with that order. The plasma energy and colour can be far off if the moments are false. Its magnetic order, with its orbitals, has less symmetry than the structure, and so adds to any difference between polarisations. Domains, or warmth, would average that part out.", "The lowest plasmon is taken as the first energy at which ε₁ rises through zero with an ε₂ under 2, or under 5 if that zero is sharp. The strongest peak of energy loss can lie far higher. Over 8 eV ε₁ often grazes zero, so the plasmon can be many eV wide, and another zero could have counted. Its energy hasn't been tested against measurement.", "The remaining notes are on the crystal's structure and ground state.", "r²SCAN can give a metal moments that are too large, or that the real one lacks, and can choose the wrong order."], "structure": {"cell": {"a": 6.399}, "sites": [["Zr", "4a", 0, 0, 0], ["Co", "4c", 0.25, 0.25, 0.25], ["Rh", "4d", 0.75, 0.75, 0.75], ["In", "4b", 0.5, 0.5, 0.5]], "relaxed_in": "r²SCAN", "starting_structure": "a calculated one from the Open Quantum Materials Database"}, "values": {"unscreened_plasma_energy_of_free_electrons_eV": 3.33, "lowest_plasmon_eV": 14.02, "interband_onset_eV": null, "reflectance_percent": {"450 nm": 48, "550 nm": 50, "633 nm": 46, "650 nm": 46}, "permittivity_at_633_nm": {"ε1": 12, "ε2": 17}, "dip_in_reflectance": {"wavelength_nm": 740, "reflectance_percent": 44}, "interband_ε2": {"0.5 eV": 41, "0.75 eV": 19, "1 eV": 18, "1.25 eV": 19, "1.5 eV": 17, "2 eV": 17, "3 eV": 16, "5 eV": 10}, "colour_CIELAB": {"L*": 75, "a*": -4, "b*": 1, "C*": 4}, "sunlight_absorbed_by_an_opaque_piece_percent": 51, "daylight_through_a_10_nm_film_percent": 21, "width_of_hyperbolic_range_eV": null, "absorption_of_a_small_sphere_in_water_um2_per_um3": {"400 to 700 nm": 10, "700 to 1350 nm": 5.3}, "mean_interband_ε2_from_800_to_2500_nm": 21}, "ground_state": {"method": "r²SCAN", "program": "dft", "energy_above_hull_meV_per_atom": 0, "magnetic_order": "antiferromagnetic"}, "notes_on_the_results": {"notes": ["The free electrons' plasma energy is 3.33 eV (3.4 along a, 3.4 along b and 3.1 along c). The mean ε₁ first rises through zero at 0.76 eV, but with an ε₂ of 22 that is too damped to count as a plasmon. The lowest zero that is sharp, or has little loss, is the plasmon at 14.02 eV.", "Up to 8 eV, the mean ε₂ of the transitions between bands has a local peak of 22 at 2.3 eV. It is already over 1 at 0.3 eV, the lowest energy that is looked at, so no onset is given. A clear window, in which it stays under 1 just above the plasmon, is looked for only where the plasmon lies under 5 eV.", "The absorption of a small sphere of it in water has no strong, clear peak between 0.5 and 5 eV, but rises to 52 μm² per μm³ by 5 eV. The sphere's plasmon needs ε₁ near −3.5 and a small ε₂.", "From 3.63 eV to 3.92 eV, ε₁ is negative for one polarisation and positive for another. But to count as hyperbolic it has to be larger in size than ε₂ in both, and no such range is 0.05 eV wide. Within that stretch it comes nearest at 3.72 eV, where ε is −1.5 + 18i along c and 1.4 + 18i along b.", "The order of its spins splits polarisations that the structure makes alike, so its contrast between polarisations and any hyperbolic range may owe something to that order, and aren't given as values."]}, "run_times": {"this_property": ["r²SCAN single point with independent-particle optics (8 atoms, 640 k-points, 320-point k-mesh for the optics, 130 bands, k·p interpolation between the k-points, spin-polarised): 3.3 min on 4 vCPUs (AMD EPYC)."]}}